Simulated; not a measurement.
{"formula": "Cs2Pd(NO2)2Cl2", "space_group": "P-1", "property": "spin–orbit splittings at the band edges", "method": {"name": "r²SCAN with spin–orbit coupling", "program": "dft", "known_error": "In our tests on 11 semiconductors with no atom heavier than tellurium, r²SCAN's split-off energies were typically 5% under the measured ones (in Carrier and Wei, arXiv:cond-mat/0403409), while its gaps are usually too narrow, and its spin splittings have had only one test against measurement (Sakano et al., arXiv:1205.3005)."}, "notes": ["The bands, and so the gap, were made self-consistent with spin–orbit coupling, with no atom moved.", "The crystal has an inversion, which with time reversal keeps every level twofold, so no band's spins are split.", "Coordinates of k are in the reciprocal axes of the conventional cell.", "The remaining notes are on the crystal's structure and ground state.", "In our tests on compounds of Rh, Ir, Pd, Pt or Au with oxygen or a halogen, the gap in r²SCAN was typically 30 to 50% narrower than HSE06's, which may itself be too wide."], "values": {"r²SCAN_gap_without_the_coupling_eV": 2.75, "r²SCAN_gap_with_the_coupling_eV": 2.69, "valence_top_at": "zone-boundary point k = (0.5, 0.5, 0.5)", "conduction_bottom_at": "Γ", "valence_spin_splitting_meV": 0, "valence_spin_splitting_coefficient_α_eV_Å": 0, "conduction_spin_splitting_meV": 0, "conduction_spin_splitting_coefficient_α_eV_Å": 0}, "structure": {"cell": {"a": 6.081, "b": 6.786, "c": 7.86, "alpha": 57.7, "beta": 78.53, "gamma": 83.01}, "sites": [["Cs", "2i", 0.2733, 0.3606, 0.3049], ["Pd", "1a", 0, 0, 0], ["N", "2i", 0.2355, 0.2444, 0.8668], ["Cl", "2i", 0.1676, 0.8455, 0.7991], ["O", "2i", 0.2386, 0.4041, 0.6865], ["O", "2i", 0.3734, 0.2352, 0.966]], "relaxed_in": "r²SCAN", "starting_structure": "a calculated one from the Open Quantum Materials Database"}, "ground_state": {"method": "r²SCAN", "program": "dft", "energy_above_hull_meV_per_atom": 55, "magnetic_order": "none"}, "notes_on_the_results": {"notes": ["Without the coupling, neither edge is a threefold level that lies clear of the other bands, so no split-off energy is given."]}, "run_times": {"this_property": ["r²SCAN+SOC single point with band energies (11 atoms, 36 k-points, with a search for the band edges over many further k-points): 13 s on 16 vCPUs (Intel Xeon)."]}}